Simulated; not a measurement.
{"subject": "Diffusion of one Zr adatom on Pd(111)", "series": ["Adatoms on Pd(111), in which the adatom changes", "Zr adatoms on metals' close-packed faces, in which the substrate's metal changes"], "substrate": "The cell has Pd₆₄ and one adatom, in 10.96 × 10.96 Å at 60°, and is 22.1 Å high. It was cut from the fcc crystal (a = 3.875 Å in PBEsol), with close-packed rows along x, and its lowest 32 atoms are held. The clean slab was relaxed in each semilocal method, also from one random shake, which found nothing lower by over 0.02 eV. No other reconstruction was tried, whatever the real face does.", "method": {"PBEsol": "Plane-wave PAW in the DFT code, with a cutoff of 420 eV (the middle of a smooth one), 3 × 3 k-points centred on Γ, Gaussian smearing of 0.15 eV extrapolated to zero, and a dipole correction. Sites and saddles were run without spin, unless a test of each found a lower magnetic state. Each site and saddle is converged to 0.03 eV/Å on DFT's own forces, and each saddle's DFT curvature along its path is negative or nearly zero, unless a doubt says otherwise. Forces had an SCF tolerance of 1e-6 eV an atom, which is looser than the default. Each energy had the default, and the program's search for lower electronic states. In a magnetic slab that search keeps the order of the slab's moments.", "r²SCAN+rVV10": "Converged in the same way at its own lattice constant (+0.4%), with a cutoff of 450 eV. Its points began at PBEsol's, and it had no search of its own for other sites or paths.", "RPBE": "Converged in the same way at its own lattice constant (+2.7%), with a cutoff of 420 eV. Its points began at PBEsol's, and it had no search of its own for other sites or paths.", "search": "The learned potential PET-MAD-S v1.6.0 and then PET-OMAD-S v1.0.0, corrected to this case's 11 PBEsol points, proposed the structures. From 6 unlike places it found 2 sites and traced 2 paths between sites, and 4 exchanges with one surface atom, of which DFT followed the lowest if it came within about 0.6 eV of the hops. Every energy here is DFT's, but which sites a saddle joins, and the stability of each point in other directions, rest on that corrected potential. An exchange that DFT didn't follow can still end far below the adatom's lowest site.", "left_out": "The energies have no zero-point or thermal part, and no spin–orbit coupling. The cell is neutral, and the surface has no defects but those named."}, "known_errors": ["Against 87 measured barriers on flat faces, mostly of metals, r²SCAN+rVV10's median error is 26% (0.08 eV), more often too high than too low, which misses our mark of 20%. Between cases that share an adatom or a substrate and differ by over 0.1 eV, it has the right order in 169 of 186 pairs, with a mean error of 47% of the mean difference. The measurements have errors too, and those of different laboratories sometimes differ severalfold. On the 67 that all three have, the median errors are 25% in r²SCAN+rVV10, 26% in PBEsol and 19% in RPBE.", "Against 26 measured adsorption energies of metal atoms, nearly all on metals, r²SCAN+rVV10's median error is 26% (0.53 eV; always guessing the measured median gives 15%), and it binds too strongly in 21. That misses our mark of 10%.", "A harder search from other starts, begun on another potential, was made for 24 random cases of this sort. It changed none of 31 barriers by over 0.03 eV, and 2 more had a value in only one of the searches. Rearranged structures are only met by chance, and it met one over 0.1 eV below the usual search's lowest in 1 of those cases. In one its lowest site was 1.6 eV (20%) higher.", "In 15 random cases on flat metals, two more layers with a finer k-mesh and more vacuum changed barriers by a mean of 0.01 eV (2% of their mean size) and at most 0.03 eV, and adsorption energies by a mean of 0.04 eV (1% or less of their mean size) and at most 0.14 eV. In 1 case the larger cell gave no barrier. In one more the two cells' lowest sites were unlike structures, 2.8 eV apart.", "In 11 random cases on flat metals, a wider cell changed barriers by a mean of 0.01 eV (3% of their mean size) and at most 0.07 eV, and adsorption energies by a mean of 0.04 eV (1% of their mean size) and at most 0.11 eV. In one more the two cells' lowest sites were unlike structures, 1.1 eV apart."], "meanings": "An adsorption energy is from the clean slab and the free atom, and is negative where the atom binds. A barrier for hopping is the highest saddle on the lowest route that was found from the adatom's lowest site to a copy of it, less that site's energy. A structure counts as rearranged, and not as a site, if an atom of the slab has left its place, or if the adatom lies over 2 Å below where it would touch the slab from above (by covalent radii).", "doubts": ["Some of these results are doubtful; see the notes after them."], "energies_eV": {"barrier for hopping, in the easiest direction": {"PBEsol": 0.139, "r²SCAN+rVV10": 0.12, "RPBE": 0.098}, "adsorption energy": {"PBEsol": -8.151, "r²SCAN+rVV10": -7.26, "RPBE": -6.746}}, "agreement_between_methods": ["The barrier for hopping spans 0.041 eV among these 3 methods, or 34% of their mean size.", "The adsorption energy spans 1.405 eV among these 3 methods, or 19% of their mean size.", "They agree on the sign of each energy that more than one of them gives."], "rates_per_second": {"about": "At 25, 100, 250 and 400 °C, for crossing one copy of that saddle from the site that its barrier counts from, by transition-state theory with no tunnelling or recrossing. Every method takes PBEsol's prefactors, which treat the adatom alone, on a held slab, as a quantum harmonic oscillator. The prefactors haven't been checked against measurements, and an error of 0.1 eV in a barrier changes a rate 49-fold at 25 °C and 5.6-fold at 400 °C.", "hopping, in the easiest direction": {"prefactor": "2.9e12, 2.9e12, 2.9e12, 2.9e12 (from vibrations of 3.6, 3.6 and 6.8 THz at the site, and 4.5 and 6.8 THz across the saddle)", "note": "The barrier is under 3 kT from 250 °C in r²SCAN+rVV10 and RPBE, and from 400 °C in PBEsol. The motion is then no longer by separate hops, and the rate is only a scale.", "PBEsol": "1.3e10, 3.8e10, 1.3e11, 2.6e11", "r²SCAN+rVV10": "2.7e10, 6.9e10, 2.0e11, 3.6e11", "RPBE": "6.3e10, 1.4e11, 3.2e11, 5.3e11", "fastest_over_slowest": "4.9, 3.6, 2.5, 2"}}, "routes_in_PBEsol": {"barrier for hopping, in the easiest direction": "Routes of this height span the whole plane. On the corrected potential one of them has 2 moves, of 1.6 and 1.6 Å, and advances by (-1.4, 2.4) Å."}, "sites_and_saddles_in_PBEsol": {"lowest site": {"place": "an hcp hollow (above an atom of the second layer)", "nearest_neighbours_A": "3 Pd at 2.38", "height_over_the_clean_slab's_outermost_atom_A": 1.68, "most_displaced_atom_of_the_slab": "Pd, by 0.12 Å", "adatom's_Bader_charge_e": 1.39, "adatom's_Hirshfeld_moment_muB": 0.0, "change_in_the_work_function_eV": -1.19, "atoms_around_the_adatom_A": "Zr 0.00 0.00 0.00; Pd -1.47 0.85 -1.66; Pd 0.00 -1.70 -1.66; Pd 1.47 0.85 -1.66; Pd -2.74 -1.58 -1.63; Pd 0.00 3.17 -1.63; Pd 2.74 -1.58 -1.63; Pd 0.00 0.00 -3.89"}, "saddle of the hop": {"energy_over_the_lowest_site_eV": 0.139, "place": "0.3 Å from a bridge", "nearest_neighbours_A": "2 Pd at 2.33, 1 Pd at 2.56", "height_over_the_clean_slab's_outermost_atom_A": 1.68, "most_displaced_atom_of_the_slab": "Pd, by 0.19 Å", "adatom's_Bader_charge_e": 1.4, "adatom's_Hirshfeld_moment_muB": 0.0, "change_in_the_work_function_eV": -1.16, "adatom's_rough_share_of_the_motion_along_the_path": 0.79, "atoms_around_the_adatom_A": "Zr 0.00 0.00 0.00; Pd 0.54 1.49 -1.72; Pd -1.02 -1.21 -1.72; Pd 1.79 -1.04 -1.51; Pd -2.21 1.28 -1.54; Pd 3.24 1.33 -1.65; Pd 0.46 -3.47 -1.65; Pd -0.91 0.53 -3.88; Pd -0.92 3.73 -1.66; Pd -3.69 -1.07 -1.66"}, "other site 1": {"energy_over_the_lowest_site_eV": 0.099, "place": "an fcc hollow (above no atom of the second layer)", "nearest_neighbours_A": "3 Pd at 2.38", "height_over_the_clean_slab's_outermost_atom_A": 1.71, "most_displaced_atom_of_the_slab": "Pd, by 0.12 Å", "adatom's_Bader_charge_e": 1.39, "adatom's_Hirshfeld_moment_muB": 0.0, "change_in_the_work_function_eV": -1.18, "atoms_around_the_adatom_A": "Zr 0.00 0.00 0.00; Pd -1.47 -0.85 -1.66; Pd 0.00 1.70 -1.66; Pd 1.47 -0.85 -1.66; Pd -2.74 1.58 -1.67; Pd 0.00 -3.17 -1.67; Pd 2.75 1.58 -1.67"}}, "clean_surface": {"work_function_eV": {"PBEsol": 5.4, "r²SCAN+rVV10": 5.29, "RPBE": 5.04}, "top_layer's_d_band_centre_from_the_Fermi_level_eV": {"PBEsol": {"Pd": -1.79}}, "largest_Hirshfeld_moment_of_an_atom_muB": {"PBEsol": 0.0, "r²SCAN+rVV10": 0.5, "RPBE": 0.41}}, "free_atom": {"moment_muB": {"PBEsol": 4.0, "r²SCAN+rVV10": 4.0, "RPBE": 2.0}, "note": "Each is that method's lowest state, while the real atom has 2 unpaired electrons (by ASE's table)."}, "notes_on_the_results": {"doubts": ["For the lowest site, saddle of the hop and other site 1, the program warned in r²SCAN+rVV10 that it couldn't confirm the electronic state as the lowest.", "The clean slab is magnetic in r²SCAN+rVV10 (up to 0.50 μB on an atom) and RPBE (up to 0.41 μB on an atom), but not in PBEsol. That magnetism may be an error of the functional, which its values then carry."]}, "run_times": ["r²SCAN+rVV10 relaxation of a bulk metal in the DFT code (1 atoms): 9 s on 8 vCPUs (AMD EPYC).", "r²SCAN+rVV10 relaxation of a clean slab (64 atoms): 696 s on 16 vCPUs (AMD EPYC).", "PBEsol relaxation of a bulk metal in the DFT code (1 atoms): 7 s on 8 vCPUs (AMD EPYC).", "PBEsol relaxation of a clean slab, 2 runs (64 atoms): 76 to 222 s each on 16 vCPUs (AMD EPYC).", "search for sites and paths on the learned potential PET-MAD-S v1.6.0 (65 atoms): 138 s on 8 vCPUs (Intel Xeon).", "PBEsol single points that steer the search in the DFT code, 2 runs (65 atoms): 16 to 17 s each on one H100.", "search for sites and paths on the learned potential PET-OMAD-S v1.0.0, corrected to the DFT points so far, 2 runs (65 atoms): 98 to 155 s each on 8 vCPUs (AMD EPYC).", "PBEsol points that settle a minimum, and its search for lower states, in the DFT code, 2 runs (65 atoms): 29 to 37 s each on one H100.", "PBEsol points that settle a saddle, and its search for lower states, in the DFT code (65 atoms): 30 s on one H100.", "PBEsol single point of a clean slab, with the search for lower states, in the DFT code (64 atoms): 229 s on 16 vCPUs (AMD EPYC).", "PBEsol states of a free atom in the DFT code (1 atoms): 100 s on 8 vCPUs (AMD EPYC).", "PBEsol single points for the adatom's vibrations in the DFT code, 2 runs (65 atoms): 18 to 19 s each on one H100.", "r²SCAN+rVV10 single point of a clean slab, with the search for lower states, in the DFT code (64 atoms): 250 s on 16 vCPUs (AMD EPYC).", "r²SCAN+rVV10 states of a free atom in the DFT code (1 atoms): 291 s on 8 vCPUs (AMD EPYC).", "r²SCAN+rVV10 points that settle a minimum, and its search for lower states, in the DFT code, 2 runs (65 atoms): 54 to 59 s each on one H100.", "r²SCAN+rVV10 points that settle a saddle, and its search for lower states, in the DFT code (65 atoms): 53 s on one H100.", "RPBE relaxation of a bulk metal in the DFT code (1 atoms): 12 s on 8 vCPUs (AMD EPYC).", "RPBE relaxation of a clean slab, 2 runs (64 atoms): 30 to 203 s each on 16 vCPUs (AMD EPYC).", "RPBE single point of a clean slab, with the search for lower states, in the DFT code (64 atoms): 193 s on 16 vCPUs (AMD EPYC).", "RPBE states of a free atom in the DFT code (1 atoms): 22 s on 8 vCPUs (AMD EPYC).", "RPBE points that settle a minimum, and its search for lower states, in the DFT code, 2 runs (65 atoms): 33 to 56 s each on one H100.", "RPBE points that settle a saddle, and its search for lower states, in the DFT code (65 atoms): 50 s on one H100."]}